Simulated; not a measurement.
{"formula": "CsVOF4", "space_group": "Pnma", "property": "band gap under pressure", "method": {"name": "r²SCAN, from cells of slightly less and more volume with the shape and atoms relaxed, at 0 K", "program": "dft", "known_error": "In our tests of r²SCAN on nine mostly stiff crystals without moments, the gap's dE/d ln V was on average 1.0 eV from the measured one and its dE/dP 7 meV per GPa, though a soft crystal's error per GPa can be many times that."}, "notes": ["The remaining notes are on the crystal's structure and ground state.", "In a chromate or an alkali metal's vanadate, the gap in r²SCAN can be too wide, as four were by 15 to 23% in our tests."], "caution": "Some of these results are doubtful; see the notes after them.", "values": {"gap_slope_with_pressure_meV_per_GPa": -2.9, "gap_slope_with_log_volume_eV": 0.06, "least_direct_gap_slope_with_log_volume_eV": 0.37, "hydrostatic_bulk_modulus_GPa": 19.5}, "structure": {"cell": {"a": 5.556, "b": 6.275, "c": 13.956}, "sites": [["Cs", "4c", 0.0087, 0.25, 0.1288], ["V", "4c", 0.5256, 0.25, 0.8564], ["O", "4c", 0.2597, 0.25, 0.5798], ["F", "4c", 0.1565, 0.25, 0.7646], ["F", "4c", 0.2934, 0.25, 0.9455], ["F", "8d", 0.0219, 0.0318, 0.3372]], "relaxed_in": "r²SCAN", "starting_structure": "a measured one from the Crystallography Open Database"}, "ground_state": {"method": "r²SCAN", "program": "dft", "energy_above_hull_meV_per_atom": 0, "band_gap_eV": 3.92, "magnetic_order": "none"}, "notes_on_the_results": {"notes": ["With 2% less and more volume (steps of 0.02 in ln V), and the shape and atoms relaxed, the pressure changes by +0.42 and −0.36 GPa, which is a bulk modulus of 19.5 GPa. Each 1% of volume changes a by 0.22%, b by 0.29% and c by 0.49%.", "The r²SCAN gap changes by −1 meV when squeezed and by +2 meV when stretched, so dE/d ln V is 0.06 eV and dE/dP is −2.9 meV per GPa.", "The least direct gap changes by −7 meV when squeezed and by +8 meV when stretched, so its dE/d ln V is 0.37 eV and its dE/dP is −18.9 meV per GPa.", "Its elastic constants didn't settle whether the structure is mechanically stable, and these results are for it with its symmetry kept.", "A slope of under 1 eV in the volume is within the method's error, so even its sign is unsure.", "The remaining notes are on the crystal's structure and ground state.", "The crystal's relaxation moved far from the starting structure."]}, "run_times": {"this_property": ["r²SCAN relaxation in a fixed cell, 6 runs (28 atoms, 80 k-points): from 17 s (2 steps) to 39 s (6 steps) on 16 vCPUs (AMD EPYC), summing to 3.0 min.", "r²SCAN single point with band energies, 3 runs (28 atoms, 24 k-points): from 11 s (bands at 29 k-points) to 15 s (bands at 40 k-points) on 16 vCPUs (AMD EPYC), summing to 39 s.", "Together these used 58 vCPU-minutes."]}}